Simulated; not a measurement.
{"series": "ZnCl*, on the clean faces of conductors", "what_changes": "the face", "about": "These values are gathered from the members' own records, and the series may have further members that aren't given here. A pair of members is compared in the methods that have both. The methods disagree on it if two put it in opposite orders, each by more than any stated margin, and it's otherwise too close to tell if one is within that margin. Signs are counted likewise. A percentage is null where the mean size is within the margin. Agreement between methods doesn't show that they're right.", "quantities": [{"quantity": "the energy of Zn(solid) + HCl(g) → ZnCl* + 0.5 H2(g), in eV", "methods_and_checks": ["Plane-wave PAW DFT. rev-vdW-DF2 made the structures and vibrations, from starts that learned potentials proposed, and r²SCAN+rVV10, optB88-vdW and RPBE are single points on those structures. optB88-vdW is close kin to rev-vdW-DF2, so their agreement shows little, and RPBE has no dispersion, so it binds large fragments too weakly. A star marks what is adsorbed. Each fragment is alone in its cell on a clean face, where a film that grows is crowded and rough. Energies are electronic, with no zero-point energy unless they say so. Against 9 binding energies of H, O and small molecules on Ru, Rh and Ir, derived from measurements, the mean absolute error was 0.33 eV (29% of the mean size) in rev-vdW-DF2, 0.49 (43%) in r²SCAN+rVV10, 0.33 (29%) in optB88-vdW and 0.29 (25%) in RPBE. In rev-vdW-DF2, all of them were too strong. RPBE's error is mostly that of NH₃ and two alkanes, which it binds too weakly or not at all. In rev-vdW-DF2, 7 differences between them of over 0.2 eV (0.61 on average) were 25% off, and 100% had the right sign. So rev-vdW-DF2 missed our pass mark (0.2 eV and 25%, with differences under 50% off and 85% right in sign). Trends between faces are barely tested. No measured case had a halogen, a precursor or a large ligand, or was on Mo or a compound. In all 26 whole reactions that were checked against tabulated enthalpies (of metal halides, carbonyls and RuO₄), all four methods put the way from the gaseous precursor to the film too far uphill, by a mean 1.6 to 1.9 eV a molecule (47% to 57% of the mean size). Their spread doesn't show this error, and how it's shared among the steps is unknown."], "members": [{"member": "Co(0001)", "rev-vdW-DF2": -1.48, "r²SCAN+rVV10": -1.52, "optB88-vdW": -1.55, "RPBE": -1.38}, {"member": "Cu(111)", "rev-vdW-DF2": -1.25, "r²SCAN+rVV10": -1.35, "optB88-vdW": -1.33, "RPBE": -1.17}, {"member": "Ir(111)", "rev-vdW-DF2": -1.76, "r²SCAN+rVV10": -1.9, "optB88-vdW": -1.82, "RPBE": -1.6}, {"member": "Mo(110)", "note": "In DFT 1 of its 3 starts didn't stay whole, and the lowest of those became Zn* + Cl*, so this minimum may be a high and short-lived one, whose energy is no guide to how strongly the face binds it.", "rev-vdW-DF2": -1.89, "r²SCAN+rVV10": -1.88, "optB88-vdW": -1.98, "RPBE": -1.5}, {"member": "Ni(111)", "rev-vdW-DF2": -1.57, "r²SCAN+rVV10": -1.59, "optB88-vdW": -1.64, "RPBE": -1.43}, {"member": "Rh(111)", "rev-vdW-DF2": -1.68, "r²SCAN+rVV10": -1.76, "optB88-vdW": -1.75, "RPBE": -1.52}, {"member": "Ru(0001)", "note": "In DFT 2 of its 5 starts didn't stay whole, and the lowest of those became Zn* + Cl*, so this minimum may be a high and short-lived one, whose energy is no guide to how strongly the face binds it.", "rev-vdW-DF2": -1.65, "r²SCAN+rVV10": -1.72, "optB88-vdW": -1.71, "RPBE": -1.52}, {"member": "W(110)", "rev-vdW-DF2": -1.86, "r²SCAN+rVV10": -1.9, "optB88-vdW": -1.92, "RPBE": -1.47}], "agreement": {"margin": 0.05, "all methods but RPBE": {"on_each_member's_sign": {"agree": 8, "disagree": 0}, "on_each_pair's_order": {"agree": 24, "disagree": 0, "too_close_to_tell": 4}}, "all methods": {"on_each_member's_sign": {"agree": 8, "disagree": 0}, "on_each_pair's_order": {"agree": 18, "disagree": 2, "too_close_to_tell": 8}}, "r²SCAN+rVV10 against rev-vdW-DF2": {"on_each_member's_sign": {"agree": 8, "disagree": 0}, "on_each_pair's_order": {"agree": 24, "disagree": 0, "too_close_to_tell": 4}, "mean_difference": -0.06, "mean_absolute_difference_as_percent_of_the_mean_size": 3.8, "mean_absolute_difference_in_changes_between_members_as_percent_of_their_mean_size": 22.9}, "optB88-vdW against rev-vdW-DF2": {"on_each_member's_sign": {"agree": 8, "disagree": 0}, "on_each_pair's_order": {"agree": 26, "disagree": 0, "too_close_to_tell": 2}, "mean_difference": -0.07, "mean_absolute_difference_as_percent_of_the_mean_size": 4.3, "mean_absolute_difference_in_changes_between_members_as_percent_of_their_mean_size": 4.9}, "RPBE against rev-vdW-DF2": {"on_each_member's_sign": {"agree": 8, "disagree": 0}, "on_each_pair's_order": {"agree": 18, "disagree": 2, "too_close_to_tell": 8}, "mean_difference": 0.194, "mean_absolute_difference_as_percent_of_the_mean_size": 11.8, "mean_absolute_difference_in_changes_between_members_as_percent_of_their_mean_size": 53.4}}}]}